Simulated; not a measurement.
{"material": "PtSi on CdTe(001)", "family": "semiconductors under one contact", "design": {"semiconductor": "CdTe", "face": "(001)", "contact": "PtSi"}, "name": "PtSi on CdTe(001)", "semiconductor": "CdTe", "semiconductor_face": "(001)", "contact": "PtSi", "contact_structure": "MnP type", "contact_space_group": "Pnma", "spin": "none, so any magnetic order is left out", "terminating_element": null, "segregated_element": null, "method": "Periodic cells of alternating semiconductor and contact, each with two interfaces and its own orientation of the contact, which takes the strain. The learned potential PET-MAD chose each cell's endings and arrangement. Our DFT code then relaxed all but the semiconductor's middle in r²SCAN (PAW, 480 eV). A barrier joins r²SCAN's Fermi level to the bulk's HSE06 band edges through the electrostatic potential in that middle, with spin–orbit coupling in the valence edge. It and the interface energy are means of the cell's two interfaces. The interface energy is against the bulk semiconductor and the strained contact, whose strain energy is the learned potential's, at the chemical potentials given, which are in the middle of any range that is left free, and against the pure element for any added atoms. That with no reservoir has each cell at the potentials that favour it least, of those that the two crystals allow. A relaxation has settled once its forces are under 0.12 eV/Å and the next step promises under 0.03 eV, or once they are under 0.35 eV/Å and two steps have gained under 0.03 eV.", "check_against_measurements": {"summary": "The calculated electron barriers were compared with 84 published values, for cleanly laid metals and a few silicides on 16 semiconductors, and their difference between two semiconductors under one contact was 0.42 eV off (root mean square), or 0.38 eV without two partly finished cases. Diamond, SiC, GaN and ZnO were then set aside, as their barriers had been 0.6 to 1.2 eV off in separate checks of changing the contact, and on the other eleven it was 0.30 eV off, against 0.58 eV for predicting none, with barriers that were 0.16 eV too low on average, and nearly 0.4 eV on ZnS, ZnTe and CdTe. The difference between two contacts on one III–V crystal was worse than predicting none, and so was that between two nitrides or other such compounds on Si or Ge. On Ge, counting a later comparison, six of the seven contacts that were calculated under 0.35 eV measure 0.49 to 0.60. The ordered alloys, InAs, GaSb, AlSb, AlP, BP, BAs, BeTe, CdSe, the polar faces of CdS, compound contacts on any of these but Si and Ge, hole barriers, interface energies and the effect of changing the face are unchecked.", "properties": {"electron barrier": {"bar": "missed, with an error in a change of 0.42 eV, against a bar of 0.40 and 1.50 for predicting no change, once two partly finished cases are counted", "least_change_taken_as_resolved": "0.45 eV"}}, "failed": {"a barrier's change between two contacts on one III–V crystal": "an error in a change of 0.22 eV, against a bar of 0.40 and 0.17 for predicting no change", "a barrier's change between two nitrides or other such compounds on Si or Ge": "an error in a change of 0.36 eV, against a bar of 0.40 and 0.26 for predicting no change"}}, "notes": ["every interface is clean and at 0 K; the search lets the outer 3 to 4 Å of each crystal mix, which for a reactive metal can take up most or all of the contact, as that may be only 11 Å thick", "the search is short and can miss the lowest arrangement, and the barriers have no image lowering or band bending", "the k-mesh is shifted to leave out the zone's centre, so states at a band's very edge aren't sampled; a negative barrier means that the Fermi level lies in the band, and its size is rough", "VASP supplied the band edges' small steps from the k-mesh to the true extrema, and the spin–orbit shift"], "electron_barrier_eV": 0.53, "hole_barrier_eV": 0.72, "hse06_band_gap_eV": 1.24, "interface_energy_J_per_m2": 0.85, "interface_energy_with_no_reservoir_J_per_m2": 1.25, "values_are": "means over the cells", "cells_without_a_result": 0, "barrier_standard_error_eV": 0.12, "barrier_standard_error_is": "from these cells' scatter", "chemical_potentials_against_the_elements_eV": {"Cd": -0.57, "Te": -0.57, "Pt": -0.69, "Si": -0.69}, "cells": [{"contact_face": "(101)", "contact_strains_percent": [3.8, -6.4], "area_angstrom2": 86.1, "formula": "Cd32Pt48Si46Te33", "electron_barrier_eV": 0.41, "hole_barrier_eV": 0.83, "interface_energy_J_per_m2": 0.89, "rough_electron_barriers_at_the_semiconductors_upper_and_lower_faces_from_the_field_in_its_middle_eV": [0.58, 0.24], "k_mesh": [4, 4, 1], "largest_force_eV_per_angstrom": 0.068, "relaxation_settled": true, "thickest_mixed_layer_angstrom": 0.0, "contact_atoms": 94, "contact_atoms_over_3.6_angstrom_from_the_semiconductors": 73, "structure_from_the_learned_potential": {"lattice_angstrom": [[-9.278, 0.0, 0.0], [-4.639, -9.278, 0.0], [3.268, 1.914, 43.569]], "species": ["Pt", "Pt", "Pt", "Pt", "Pt", "Pt", "Si", "Si", "Si", "Si", "Si", "Si", "Si", "Si", "Si", "Si", "Si", "Pt", "Pt", "Pt", "Pt", "Pt", "Pt", "Te", "Te", "Te", "Te", "Cd", "Cd", "Cd", "Cd", "Te", "Te", "Te", "Te", "Cd", "Cd", "Cd", "Cd", "Te", "Te", "Te", "Te", "Cd", "Cd", "Cd", "Cd", "Te", "Te", "Te", "Te", "Cd", "Cd", "Cd", "Cd", "Te", "Te", "Te", "Te", "Cd", "Cd", "Cd", "Cd", "Te", "Te", "Te", "Te", "Cd", "Cd", "Cd", "Cd", "Te", "Te", "Te", "Te", "Cd", "Cd", "Cd", "Cd", "Te", "Te", "Te", "Te", "Cd", "Cd", "Cd", "Cd", "Te", "Pt", "Pt", "Pt", "Si", "Pt", "Pt", "Si", "Pt", "Si", "Si", "Si", "Si", "Si", "Si", "Si", "Si", "Si", "Pt", "Pt", "Pt", "Pt", "Pt", "Pt", "Pt", "Pt", "Pt", "Pt", "Pt", "Pt", "Si", "Si", "Si", "Si", "Si", "Si", "Si", "Si", "Si", "Si", "Si", "Si", "Pt", "Pt", "Pt", "Pt", "Pt", "Pt", "Pt", "Pt", "Pt", "Pt", "Pt", "Pt", "Si", "Si", "Si", "Si", "Si", "Si", "Si", "Si", "Si", "Si", "Si", "Si", "Pt", "Pt", "Pt", "Pt", "Pt", "Pt"], "cartesian_positions_angstrom": [[-9.941, -9.087, -15.921], [-11.537, -5.992, -15.895], [-3.791, -2.904, -15.857], [-8.4, -2.792, -15.784], [-6.811, -6.004, -15.776], [-5.164, -9.204, -15.743], [-4.528, -5.167, -15.544], [-12.188, -8.283, -15.464], [-6.079, -1.986, -15.44], [-9.006, -6.941, -14.997], [-2.759, -0.758, -14.917], [-10.56, -3.772, -14.92], [-7.937, -4.592, -14.116], [-6.33, -7.755, -14.037], [-9.313, -1.527, -13.74], [-4.63, -3.343, -13.522], [-12.296, -6.376, -13.478], [-10.066, -5.568, -13.447], [-8.528, -8.608, -13.43], [-5.22, -5.66, -13.315], [-2.333, -2.422, -13.263], [-6.94, -2.573, -13.281], [-13.36, -8.463, -13.242], [-6.335, -0.096, -12.212], [-11.276, -4.379, -11.292], [-2.825, -0.517, -11.273], [-6.807, -4.517, -11.25], [-4.904, -8.62, -10.664], [-4.426, -4.555, -9.707], [-5.11, -0.172, -9.575], [-9.09, -4.528, -9.504], [-4.622, -7.019, -8.324], [-9.295, -7.005, -8.179], [-9.219, -1.987, -8.354], [-4.642, -2.376, -7.934], [-7.116, -2.326, -6.525], [-2.115, -2.3, -6.571], [-6.915, -6.978, -6.566], [-11.619, -6.97, -6.539], [-6.959, 0.0, -4.92], [-2.32, 0.0, -4.92], [-6.959, -4.639, -4.92], [-11.598, -4.639, -4.92], [-4.639, -4.639, -3.28], [-9.278, -4.639, -3.28], [0.0, 0.0, -3.28], [-4.639, 0.0, -3.28], [-4.639, -2.32, -1.64], [-9.278, -2.32, -1.64], [-4.639, -6.959, -1.64], [-9.278, -6.959, -1.64], [-11.598, -6.959, 0.0], [-6.959, -6.959, 0.0], [-6.959, -2.32, 0.0], [-2.32, -2.32, 0.0], [-11.598, -4.639, 1.64], [-6.959, -4.639, 1.64], [-6.959, 0.0, 1.64], [-2.32, 0.0, 1.64], [-9.278, -9.278, 3.28], [-4.639, -9.278, 3.28], [-4.639, -4.639, 3.28], [-9.278, -4.639, 3.28], [-9.278, -6.959, 4.92], [-4.639, -6.959, 4.92], [-4.639, -2.32, 4.92], [-9.278, -2.32, 4.92], [-2.318, -2.265, 6.544], [-6.948, -2.261, 6.548], [-11.594, -7.001, 6.573], [-6.961, -7.008, 6.569], [-6.977, -4.621, 8.097], [-2.362, -4.614, 8.109], [-6.969, -0.009, 8.28], [-2.352, -0.016, 8.278], [-9.312, -4.494, 9.679], [-4.678, -4.626, 9.729], [-9.307, -0.044, 9.932], [-4.662, -0.037, 9.987], [-9.021, -6.777, 11.311], [-4.406, -6.897, 11.427], [-4.871, -2.461, 11.549], [-9.461, -2.398, 11.596], [-11.243, -6.378, 12.947], [-6.653, -6.342, 13.036], [-2.532, -3.105, 13.096], [-7.165, -3.084, 13.27], [-7.9, -8.935, 14.235], [-11.838, -4.97, 15.252], [-10.348, -7.976, 15.267], [-7.041, -4.977, 15.349], [-6.267, -1.038, 15.421], [-3.977, -1.974, 15.387], [-5.631, -8.011, 15.378], [-4.82, -4.162, 15.454], [-8.582, -1.885, 15.423], [-12.629, -7.247, 15.459], [-1.548, -2.751, 15.947], [-9.282, -5.88, 15.979], [-0.546, -0.49, 16.87], [-6.795, -6.736, 16.94], [-8.166, -3.597, 16.93], [-11.107, -8.423, 17.491], [-3.422, -5.371, 17.521], [-4.853, -2.262, 17.545], [-10.417, -4.475, 17.732], [-4.136, -7.632, 17.846], [-5.706, -4.492, 17.864], [-7.12, -1.402, 17.872], [-8.917, -7.485, 17.895], [-2.539, -1.512, 17.9], [-0.338, -0.544, 19.379], [-6.564, -6.729, 19.371], [-8.152, -3.61, 19.36], [-4.892, -0.58, 19.462], [-11.192, -6.712, 19.47], [-3.404, -3.74, 19.479], [-10.439, -2.79, 19.626], [-7.314, -8.974, 19.56], [-8.895, -5.854, 19.647], [-7.128, -1.445, 20.275], [-4.08, -7.639, 20.273], [-5.618, -4.554, 20.285], [-10.664, -8.442, 21.092], [-2.955, -5.377, 21.176], [-4.473, -2.289, 21.125], [-7.414, -7.103, 21.7], [-8.958, -3.994, 21.718], [-1.215, -0.908, 21.698], [-12.874, -9.332, 21.928], [-5.163, -6.246, 21.942], [-6.699, -3.138, 21.929], [-8.117, -9.354, 21.984], [-9.674, -6.256, 22.005], [-1.945, -3.155, 22.02], [-10.474, -8.499, 23.53], [-2.727, -5.402, 23.578], [-4.291, -2.297, 23.553], [-5.717, -8.515, 23.639], [-7.279, -5.41, 23.623], [-8.834, -2.325, 23.651], [-6.565, -1.47, 23.855], [-12.737, -7.663, 23.865], [-5.004, -4.555, 23.844], [-7.927, -9.382, 24.422], [-9.476, -6.299, 24.439], [-1.775, -3.194, 24.476], [-6.804, -7.105, 25.275], [-8.373, -4.028, 25.282], [-0.652, -0.922, 25.301], [-3.549, -5.799, 25.929], [-5.089, -2.656, 25.943], [-11.24, -8.879, 25.917], [-8.994, -7.979, 26.092], [-10.582, -4.925, 26.126], [-2.872, -1.764, 26.141], [-4.23, -8.057, 26.23], [-5.83, -4.915, 26.163], [-7.382, -1.838, 26.206]]}, "structure_relaxed_in_r2scan": {"lattice_angstrom": [[-9.278, 0.0, 0.0], [-4.639, -9.278, 0.0], [3.059, 1.95, 43.53]], "species": ["Pt", "Pt", "Pt", "Pt", "Pt", "Pt", "Si", "Si", "Si", "Si", "Si", "Si", "Si", "Si", "Si", "Si", "Si", "Pt", "Pt", "Pt", "Pt", "Pt", "Pt", "Te", "Te", "Te", "Te", "Cd", "Cd", "Cd", "Cd", "Te", "Te", "Te", "Te", "Cd", "Cd", "Cd", "Cd", "Te", "Te", "Te", "Te", "Cd", "Cd", "Cd", "Cd", "Te", "Te", "Te", "Te", "Cd", "Cd", "Cd", "Cd", "Te", "Te", "Te", "Te", "Cd", "Cd", "Cd", "Cd", "Te", "Te", "Te", "Te", "Cd", "Cd", "Cd", "Cd", "Te", "Te", "Te", "Te", "Cd", "Cd", "Cd", "Cd", "Te", "Te", "Te", "Te", "Cd", "Cd", "Cd", "Cd", "Te", "Pt", "Pt", "Pt", "Si", "Pt", "Pt", "Si", "Pt", "Si", "Si", "Si", "Si", "Si", "Si", "Si", "Si", "Si", "Pt", "Pt", "Pt", "Pt", "Pt", "Pt", "Pt", "Pt", "Pt", "Pt", "Pt", "Pt", "Si", "Si", "Si", "Si", "Si", "Si", "Si", "Si", "Si", "Si", "Si", "Si", "Pt", "Pt", "Pt", "Pt", "Pt", "Pt", "Pt", "Pt", "Pt", "Pt", "Pt", "Pt", "Si", "Si", "Si", "Si", "Si", "Si", "Si", "Si", "Si", "Si", "Si", "Si", "Pt", "Pt", "Pt", "Pt", "Pt", "Pt"], "cartesian_positions_angstrom": [[-9.913, -9.149, -15.866], [-11.519, -6.032, -15.861], [-3.697, -2.965, -15.823], [-8.409, -2.764, -15.737], [-6.833, -5.999, -15.757], [-5.194, -9.198, -15.742], [-4.527, -5.192, -15.547], [-12.18, -8.32, -15.426], [-6.05, -2.037, -15.414], [-9.045, -6.966, -14.952], [-2.818, -0.729, -14.936], [-10.574, -3.733, -14.914], [-7.958, -4.625, -14.032], [-6.333, -7.775, -14.003], [-9.349, -1.559, -13.637], [-4.679, -3.328, -13.514], [-12.371, -6.386, -13.45], [-10.136, -5.54, -13.464], [-8.506, -8.614, -13.37], [-5.298, -5.643, -13.347], [-2.408, -2.411, -13.282], [-7.02, -2.577, -13.291], [-13.371, -8.514, -13.24], [-6.346, -0.097, -12.209], [-11.262, -4.359, -11.304], [-2.818, -0.516, -11.255], [-6.834, -4.48, -11.267], [-4.849, -8.696, -10.658], [-4.428, -4.549, -9.761], [-5.107, -0.152, -9.582], [-9.093, -4.502, -9.498], [-4.632, -7.005, -8.349], [-9.31, -6.986, -8.181], [-9.205, -1.983, -8.324], [-4.641, -2.383, -7.952], [-7.093, -2.329, -6.518], [-2.132, -2.302, -6.575], [-6.923, -6.976, -6.584], [-11.644, -6.962, -6.554], [-6.959, 0.0, -4.92], [-2.32, 0.0, -4.92], [-6.959, -4.639, -4.92], [-11.598, -4.639, -4.92], [-4.639, -4.639, -3.28], [-9.278, -4.639, -3.28], [0.0, 0.0, -3.28], [-4.639, 0.0, -3.28], [-4.639, -2.32, -1.64], [-9.278, -2.32, -1.64], [-4.639, -6.959, -1.64], [-9.278, -6.959, -1.64], [-11.598, -6.959, 0.0], [-6.959, -6.959, 0.0], [-6.959, -2.32, 0.0], [-2.32, -2.32, 0.0], [-11.598, -4.639, 1.64], [-6.959, -4.639, 1.64], [-6.959, 0.0, 1.64], [-2.32, 0.0, 1.64], [-9.278, -9.278, 3.28], [-4.639, -9.278, 3.28], [-4.639, -4.639, 3.28], [-9.278, -4.639, 3.28], [-9.278, -6.959, 4.92], [-4.639, -6.959, 4.92], [-4.639, -2.32, 4.92], [-9.278, -2.32, 4.92], [-2.318, -2.262, 6.548], [-6.95, -2.267, 6.555], [-11.598, -7.012, 6.57], [-6.962, -6.999, 6.571], [-6.968, -4.622, 8.109], [-2.358, -4.621, 8.094], [-6.95, -0.013, 8.284], [-2.328, -0.01, 8.276], [-9.323, -4.536, 9.681], [-4.659, -4.623, 9.736], [-9.29, -0.054, 9.936], [-4.637, -0.039, 9.983], [-8.965, -6.796, 11.33], [-4.362, -6.898, 11.418], [-4.851, -2.451, 11.544], [-9.44, -2.418, 11.557], [-11.212, -6.472, 12.965], [-6.568, -6.298, 13.098], [-2.497, -2.982, 13.155], [-7.175, -3.014, 13.3], [-7.765, -8.975, 14.193], [-11.75, -4.954, 15.299], [-10.298, -7.972, 15.285], [-6.966, -4.939, 15.415], [-6.2, -1.025, 15.348], [-3.95, -1.919, 15.479], [-5.537, -8.045, 15.364], [-4.722, -4.136, 15.478], [-8.489, -1.899, 15.505], [-12.561, -7.233, 15.446], [-1.448, -2.778, 15.986], [-9.186, -5.886, 16.005], [-0.499, -0.495, 16.885], [-6.708, -6.78, 16.91], [-8.112, -3.604, 16.988], [-11.024, -8.422, 17.51], [-3.336, -5.398, 17.552], [-4.815, -2.268, 17.607], [-10.341, -4.525, 17.793], [-4.047, -7.649, 17.856], [-5.611, -4.509, 17.875], [-7.044, -1.38, 17.909], [-8.8, -7.533, 17.886], [-2.482, -1.53, 17.907], [-0.3, -0.549, 19.412], [-6.492, -6.751, 19.386], [-8.075, -3.619, 19.4], [-4.855, -0.578, 19.53], [-11.11, -6.751, 19.542], [-3.377, -3.732, 19.52], [-10.393, -2.8, 19.616], [-7.274, -8.984, 19.536], [-8.841, -5.873, 19.604], [-7.121, -1.443, 20.298], [-4.051, -7.641, 20.279], [-5.602, -4.57, 20.29], [-10.616, -8.457, 21.142], [-2.902, -5.38, 21.176], [-4.435, -2.296, 21.152], [-7.385, -7.112, 21.691], [-8.946, -4.0, 21.719], [-1.186, -0.915, 21.708], [-12.853, -9.332, 21.977], [-5.137, -6.253, 21.975], [-6.674, -3.155, 21.955], [-8.095, -9.352, 22.012], [-9.658, -6.249, 22.021], [-1.947, -3.145, 22.029], [-10.526, -8.515, 23.56], [-2.813, -5.408, 23.584], [-4.357, -2.317, 23.582], [-5.816, -8.522, 23.637], [-7.368, -5.432, 23.618], [-8.929, -2.342, 23.643], [-6.657, -1.474, 23.843], [-12.826, -7.656, 23.853], [-5.11, -4.551, 23.845], [-8.065, -9.364, 24.44], [-9.617, -6.274, 24.43], [-1.918, -3.171, 24.473], [-6.885, -7.113, 25.298], [-8.459, -4.04, 25.284], [-0.747, -0.939, 25.302], [-3.687, -5.791, 25.966], [-5.203, -2.651, 26.006], [-11.386, -8.877, 25.94], [-9.145, -7.936, 26.057], [-10.726, -4.905, 26.089], [-3.0, -1.73, 26.137], [-4.412, -8.044, 26.176], [-6.0, -4.906, 26.157], [-7.505, -1.846, 26.17]]}}, {"contact_face": "(100)", "contact_strains_percent": [6.6, -6.0], "area_angstrom2": 86.1, "formula": "Cd28Pt40Si32Te30", "electron_barrier_eV": 0.64, "hole_barrier_eV": 0.6, "interface_energy_J_per_m2": 0.8, "depth_of_the_deepest_atom_whose_bonding_differs_from_the_bulks_angstrom": 3.4, "k_mesh": [4, 2, 1], "largest_force_eV_per_angstrom": 0.095, "relaxation_settled": true, "thickest_mixed_layer_angstrom": 0.0, "contact_atoms": 72, "contact_atoms_over_3.6_angstrom_from_the_semiconductors": 46, "structure_from_the_learned_potential": {"lattice_angstrom": [[4.639, 4.639, 0.0], [-9.278, 9.278, 0.0], [0.448, -4.554, 35.858]], "species": ["Pt", "Pt", "Pt", "Pt", "Pt", "Pt", "Pt", "Pt", "Si", "Si", "Si", "Si", "Si", "Si", "Si", "Si", "Pt", "Pt", "Pt", "Pt", "Pt", "Pt", "Pt", "Pt", "Te", "Te", "Cd", "Te", "Te", "Cd", "Cd", "Cd", "Te", "Te", "Te", "Te", "Cd", "Cd", "Cd", "Cd", "Te", "Te", "Te", "Te", "Cd", "Cd", "Cd", "Cd", "Te", "Te", "Te", "Te", "Cd", "Cd", "Cd", "Cd", "Te", "Te", "Te", "Te", "Cd", "Cd", "Cd", "Cd", "Te", "Te", "Te", "Te", "Cd", "Cd", "Cd", "Cd", "Te", "Te", "Te", "Te", "Cd", "Cd", "Cd", "Te", "Cd", "Te", "Pt", "Pt", "Pt", "Pt", "Pt", "Pt", "Pt", "Pt", "Si", "Si", "Si", "Si", "Si", "Si", "Si", "Si", "Pt", "Pt", "Pt", "Pt", "Pt", "Pt", "Pt", "Pt", "Si", "Si", "Si", "Si", "Si", "Si", "Si", "Si", "Pt", "Pt", "Pt", "Pt", "Pt", "Pt", "Pt", "Pt", "Si", "Si", "Si", "Si", "Si", "Si", "Si", "Si"], "cartesian_positions_angstrom": [[-4.028, 10.276, -15.578], [-0.544, 9.146, -15.612], [-6.278, 7.258, -15.589], [-1.73, 3.351, -15.543], [1.762, 2.164, -15.489], [-5.127, 13.024, -15.482], [0.698, 4.882, -15.488], [-2.77, 6.083, -15.505], [-7.733, 9.122, -14.438], [-4.238, 7.958, -14.488], [-0.726, 6.766, -14.428], [2.691, 5.641, -14.335], [-1.78, 10.334, -13.719], [-3.075, 4.53, -13.674], [0.444, 3.293, -13.627], [-5.207, 11.545, -13.535], [-6.173, 7.908, -12.947], [-3.85, 9.701, -12.888], [4.236, 4.564, -12.79], [-0.488, 8.509, -12.807], [-7.343, 10.81, -12.786], [-2.913, 6.81, -12.797], [0.666, 5.587, -12.785], [-1.681, 2.763, -12.746], [2.203, 3.844, -11.212], [-1.536, 5.024, -11.192], [-4.957, 6.184, -10.975], [-2.502, 8.736, -10.809], [-7.183, 8.948, -10.76], [0.92, 7.25, -10.626], [-0.334, 1.563, -10.559], [-4.953, 9.453, -8.919], [-4.711, 6.799, -8.195], [-0.038, 2.839, -8.181], [-4.713, 12.025, -8.174], [0.089, 7.614, -8.062], [-2.472, 11.57, -6.534], [2.245, 2.309, -6.58], [-2.277, 2.267, -6.584], [-2.242, 6.887, -6.628], [-6.959, 9.278, -4.92], [2.32, 4.639, -4.92], [-2.32, 4.639, -4.92], [-2.32, 9.278, -4.92], [0.0, 9.278, -3.28], [-4.639, 9.278, -3.28], [4.639, 4.639, -3.28], [0.0, 4.639, -3.28], [-4.639, 6.959, -1.64], [-4.639, 11.598, -1.64], [0.0, 2.32, -1.64], [0.0, 6.959, -1.64], [-2.32, 2.32, 0.0], [-2.32, 6.959, 0.0], [-2.32, 11.598, 0.0], [2.32, 2.32, 0.0], [-2.32, 4.639, 1.64], [-2.32, 9.278, 1.64], [-6.959, 9.278, 1.64], [2.32, 4.639, 1.64], [4.639, 4.639, 3.28], [0.0, 4.639, 3.28], [0.0, 9.278, 3.28], [-4.639, 9.278, 3.28], [0.0, 2.32, 4.92], [0.0, 6.959, 4.92], [-4.639, 6.959, 4.92], [-4.639, 11.598, 4.92], [-2.285, 11.56, 6.534], [2.276, 2.406, 6.613], [2.353, 6.778, 6.591], [-2.359, 7.041, 6.514], [-2.405, 4.626, 8.042], [-2.333, 9.282, 8.215], [-6.784, 9.286, 8.127], [2.467, 4.599, 8.434], [0.076, 8.536, 9.742], [-4.248, 13.302, 9.874], [-4.569, 10.234, 9.793], [-0.169, 2.526, 10.384], [-1.233, 5.542, 10.412], [-5.082, 6.928, 10.64], [1.491, 4.465, 11.101], [-5.553, 11.931, 11.908], [-2.338, 2.403, 11.996], [-3.526, 5.146, 12.075], [-2.522, 10.875, 12.148], [-1.004, 7.718, 12.127], [-8.185, 10.262, 12.193], [-4.684, 9.068, 12.246], [3.492, 5.019, 12.663], [0.377, 5.897, 12.716], [-3.192, 7.359, 12.938], [-6.822, 8.455, 13.016], [1.445, 3.149, 13.139], [-0.943, 9.694, 13.551], [-2.131, 3.987, 13.706], [-4.422, 10.907, 13.769], [-0.025, 4.57, 14.625], [3.336, 3.52, 14.645], [-3.633, 5.847, 14.808], [2.305, 6.222, 14.765], [-2.379, 11.549, 14.902], [-4.705, 8.595, 14.958], [-8.115, 9.63, 14.901], [-1.253, 7.456, 14.884], [-2.601, 9.25, 15.79], [0.903, 8.076, 15.676], [-6.093, 10.474, 15.719], [-0.195, 2.252, 15.584], [-3.751, 12.688, 16.642], [-4.932, 6.899, 16.635], [2.046, 4.6, 16.522], [-1.44, 5.699, 16.5], [-2.332, 10.814, 17.62], [-3.477, 4.986, 17.514], [-5.834, 12.015, 17.518], [-0.011, 3.834, 17.428], [-4.743, 9.288, 17.662], [-1.261, 8.074, 17.6], [-8.203, 10.416, 17.618], [2.233, 6.925, 17.563], [-3.322, 7.371, 18.557], [0.18, 6.183, 18.479], [-6.782, 8.529, 18.596], [3.648, 5.066, 18.539], [-4.514, 10.861, 19.444], [-1.009, 9.688, 19.395], [1.303, 2.719, 19.385], [-2.162, 3.878, 19.356]]}, "structure_relaxed_in_r2scan": {"lattice_angstrom": [[4.639, 4.639, 0.0], [-9.278, 9.278, 0.0], [0.44, -4.58, 35.931]], "species": ["Pt", "Pt", "Pt", "Pt", "Pt", "Pt", "Pt", "Pt", "Si", "Si", "Si", "Si", "Si", "Si", "Si", "Si", "Pt", "Pt", "Pt", "Pt", "Pt", "Pt", "Pt", "Pt", "Te", "Te", "Cd", "Te", "Te", "Cd", "Cd", "Cd", "Te", "Te", "Te", "Te", "Cd", "Cd", "Cd", "Cd", "Te", "Te", "Te", "Te", "Cd", "Cd", "Cd", "Cd", "Te", "Te", "Te", "Te", "Cd", "Cd", "Cd", "Cd", "Te", "Te", "Te", "Te", "Cd", "Cd", "Cd", "Cd", "Te", "Te", "Te", "Te", "Cd", "Cd", "Cd", "Cd", "Te", "Te", "Te", "Te", "Cd", "Cd", "Cd", "Te", "Cd", "Te", "Pt", "Pt", "Pt", "Pt", "Pt", "Pt", "Pt", "Pt", "Si", "Si", "Si", "Si", "Si", "Si", "Si", "Si", "Pt", "Pt", "Pt", "Pt", "Pt", "Pt", "Pt", "Pt", "Si", "Si", "Si", "Si", "Si", "Si", "Si", "Si", "Pt", "Pt", "Pt", "Pt", "Pt", "Pt", "Pt", "Pt", "Si", "Si", "Si", "Si", "Si", "Si", "Si", "Si"], "cartesian_positions_angstrom": [[-4.033, 10.306, -15.597], [-0.55, 9.18, -15.675], [-6.252, 7.282, -15.581], [-1.737, 3.379, -15.579], [1.769, 2.187, -15.522], [-5.087, 13.033, -15.45], [0.721, 4.939, -15.464], [-2.724, 6.116, -15.488], [-7.701, 9.143, -14.392], [-4.211, 7.957, -14.509], [-0.707, 6.763, -14.382], [2.729, 5.627, -14.314], [-1.798, 10.338, -13.749], [-3.064, 4.543, -13.665], [0.473, 3.325, -13.633], [-5.23, 11.538, -13.53], [-6.123, 7.885, -12.931], [-3.863, 9.715, -12.891], [4.271, 4.528, -12.741], [-0.492, 8.544, -12.838], [-7.353, 10.872, -12.76], [-2.906, 6.809, -12.776], [0.718, 5.568, -12.749], [-1.637, 2.785, -12.796], [2.225, 3.869, -11.152], [-1.519, 5.023, -11.188], [-4.919, 6.152, -10.97], [-2.531, 8.729, -10.832], [-7.258, 8.899, -10.816], [0.909, 7.295, -10.657], [-0.304, 1.654, -10.592], [-5.015, 9.449, -8.939], [-4.75, 6.812, -8.182], [-0.039, 2.849, -8.158], [-4.721, 12.02, -8.204], [0.086, 7.575, -8.072], [-2.511, 11.57, -6.523], [2.254, 2.306, -6.58], [-2.284, 2.263, -6.579], [-2.262, 6.894, -6.63], [-6.959, 9.278, -4.92], [2.32, 4.639, -4.92], [-2.32, 4.639, -4.92], [-2.32, 9.278, -4.92], [0.0, 9.278, -3.28], [-4.639, 9.278, -3.28], [4.639, 4.639, -3.28], [0.0, 4.639, -3.28], [-4.639, 6.959, -1.64], [-4.639, 11.598, -1.64], [0.0, 2.32, -1.64], [0.0, 6.959, -1.64], [-2.32, 2.32, 0.0], [-2.32, 6.959, 0.0], [-2.32, 11.598, 0.0], [2.32, 2.32, 0.0], [-2.32, 4.639, 1.64], [-2.32, 9.278, 1.64], [-6.959, 9.278, 1.64], [2.32, 4.639, 1.64], [4.639, 4.639, 3.28], [0.0, 4.639, 3.28], [0.0, 9.278, 3.28], [-4.639, 9.278, 3.28], [0.0, 2.32, 4.92], [0.0, 6.959, 4.92], [-4.639, 6.959, 4.92], [-4.639, 11.598, 4.92], [-2.288, 11.571, 6.53], [2.28, 2.395, 6.589], [2.355, 6.769, 6.567], [-2.36, 7.027, 6.511], [-2.396, 4.612, 8.018], [-2.306, 9.278, 8.202], [-6.707, 9.307, 8.116], [2.401, 4.597, 8.391], [0.08, 8.59, 9.784], [-4.305, 13.47, 9.717], [-4.487, 10.27, 9.846], [-0.234, 2.557, 10.411], [-1.26, 5.548, 10.41], [-5.117, 6.994, 10.592], [1.533, 4.434, 11.193], [-5.281, 12.152, 11.91], [-2.413, 2.468, 12.012], [-3.584, 5.231, 12.087], [-2.549, 10.904, 12.106], [-1.092, 7.702, 12.146], [-8.322, 10.194, 12.236], [-4.786, 9.126, 12.29], [3.364, 5.094, 12.73], [0.341, 5.913, 12.73], [-3.268, 7.43, 12.985], [-6.9, 8.45, 13.011], [1.44, 3.049, 13.128], [-0.983, 9.698, 13.509], [-2.164, 4.029, 13.709], [-4.444, 10.914, 13.799], [-0.023, 4.52, 14.599], [3.278, 3.469, 14.634], [-3.657, 5.813, 14.814], [2.32, 6.21, 14.809], [-2.39, 11.512, 14.88], [-4.672, 8.566, 14.998], [-8.123, 9.59, 14.959], [-1.214, 7.421, 14.916], [-2.555, 9.221, 15.781], [0.912, 8.05, 15.713], [-6.096, 10.439, 15.749], [-0.178, 2.227, 15.584], [-3.701, 12.638, 16.682], [-4.907, 6.885, 16.669], [2.058, 4.57, 16.544], [-1.41, 5.67, 16.501], [-2.296, 10.778, 17.623], [-3.44, 4.975, 17.523], [-5.792, 11.99, 17.537], [-0.006, 3.808, 17.417], [-4.768, 9.296, 17.728], [-1.272, 8.076, 17.668], [-8.204, 10.393, 17.704], [2.204, 6.903, 17.631], [-3.33, 7.381, 18.612], [0.153, 6.189, 18.514], [-6.776, 8.522, 18.67], [3.639, 5.055, 18.584], [-4.52, 10.859, 19.502], [-1.016, 9.687, 19.443], [1.29, 2.739, 19.419], [-2.17, 3.88, 19.384]]}}], "notes_on_the_results": {"notes": ["the search could add or remove atoms at the chemical potentials given, as if from a reservoir, and the interface energy includes what that gained; had the two crystals been their only source, with pure elements left over, the same cells would give 1.25 J/m², or less if those elements reacted in turn", "the calculated gap is 0.2 to 0.4 eV narrower than the measured one"]}, "run_times": ["structure search with the learned potential PET-MAD, 2 runs (130 to 159 atoms): 760 to 820 s each on 16 vCPUs (AMD EPYC).", "r²SCAN relaxation in our DFT code, 2 runs (130 to 159 atoms): 198 to 402 s each on 16 vCPUs (AMD EPYC).", "r²SCAN single point in our DFT code (159 atoms): 615 s on 60 vCPUs (AMD EPYC).", "r²SCAN single point in our DFT code (130 atoms): 159 s on 16 vCPUs (AMD EPYC)."]}